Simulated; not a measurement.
{"formula": "Ca2PdCu3Sn4", "space_group": "P-4m2", "property": "optical response and colour of a metal", "method": {"name": "r²SCAN", "program": "dft", "known_error": "In our tests on 21 metals, its reflectance near 633 nm missed the measured one by 4 percentage points in the median, but by 19 to 28 in copper, TiN and AuAl₂, and in an earlier test by 38 in VN."}, "notes": ["The spectrum is that of independent particles, without local fields or spin–orbit coupling. The free electrons' damping isn't calculated, but taken as 0.1 eV. The transitions between bands are smeared by 0.1 eV, and their lifetimes, which would smooth peaks and dips, are left out.", "A reflectance is a flat surface's at normal incidence, and the colour is that of its mirror reflection in daylight. They and ε are means over polarisations. The film is free-standing and has that mean ε, and the sunlight is AM1.5G. The sphere is far smaller than the wavelength, and a value for a range is a mean over photon energy. The dip is the lowest clear local minimum from 390 to 750 nm, and its place is only rough.", "r²SCAN puts the filled d bands of Cu too high, so any transitions from them begin too low, in a true metal by some tenths of an eV.", "The lowest plasmon is taken as the first energy at which ε₁ rises through zero with an ε₂ under 2, or under 5 if that zero is sharp. The strongest peak of energy loss can lie far higher. Over 8 eV ε₁ often grazes zero, so the plasmon can be many eV wide, and another zero could have counted. Its energy hasn't been tested against measurement."], "structure": {"cell": {"a": 4.481, "c": 10.666}, "sites": [["Ca", "2g", 0, 0.5, 0.2396], ["Pd", "1a", 0, 0, 0], ["Cu", "1b", 0.5, 0.5, 0], ["Cu", "2g", 0, 0.5, 0.6343], ["Sn", "1c", 0.5, 0.5, 0.5], ["Sn", "1d", 0, 0, 0.5], ["Sn", "2g", 0, 0.5, 0.8715]], "relaxed_in": "r²SCAN", "starting_structure": "a calculated one from the Alexandria database"}, "values": {"unscreened_plasma_energy_of_free_electrons_eV": 5.52, "least_unscreened_plasma_energy_over_polarisations_eV": 4.09, "polarisation_of_plasmon_and_onset": "across c", "lowest_plasmon_eV": 12.56, "interband_onset_eV": null, "reflectance_percent": {"450 nm": 44, "550 nm": 56, "633 nm": 69, "650 nm": 70}, "permittivity_at_633_nm": {"ε1": -10, "ε2": 9.5}, "dip_in_reflectance": {"wavelength_nm": 500, "reflectance_percent": 36}, "interband_ε2": {"0.5 eV": 69, "0.75 eV": 39, "1 eV": 21, "1.25 eV": 29, "1.5 eV": 20, "2 eV": 8.7, "3 eV": 11, "5 eV": 6.2}, "plasmonic_quality_−ε1/ε2_at_633_nm": 1.1, "colour_CIELAB": {"L*": 79, "a*": 11, "b*": 14, "C*": 17}, "sunlight_absorbed_by_an_opaque_piece_percent": 34, "daylight_through_a_10_nm_film_percent": 46, "width_of_hyperbolic_range_eV": 0.0, "absorption_of_a_small_sphere_in_water_um2_per_um3": {"400 to 700 nm": 25, "700 to 1350 nm": 4.5}, "mean_interband_ε2_from_800_to_2500_nm": 32}, "ground_state": {"method": "r²SCAN", "program": "dft", "energy_above_hull_meV_per_atom": 47, "magnetic_order": "none"}, "notes_on_the_results": {"notes": ["The free electrons' plasma energy is 5.52 eV (6.1 across c and 4.1 along c). The plasmon is given for light polarised across c, where the crystal conducts best. That polarisation's ε₁ first rises through zero at 2.51 eV, but with an ε₂ of 9.1 that is too damped to count as a plasmon. The lowest zero that is sharp, or has little loss, is the plasmon at 12.56 eV.", "Up to 8 eV, the mean ε₂ of the transitions between bands has local peaks of 31 at 1.3 eV and 11 at 3.1 eV. For light polarised across c, the ε₂ of the transitions between bands is already over 1 at 0.3 eV, the lowest energy that is looked at, so no onset is given. A clear window, in which it stays under 1 just above the plasmon, is looked for only where the plasmon lies under 5 eV.", "At 633 nm, depending on the polarisation, it reflects 70% across c and 65% along c, a contrast of 5 points.", "Between 0.5 and 5 eV, a small sphere of it in water absorbs with its most prominent peak at 2.33 eV, where its cross-section for each volume is 39 μm² per μm³ and ε is −1.9 + 5.1i for the polarisation that absorbs most. By 5 eV that cross-section has risen further, to 86. The sphere's plasmon needs ε₁ near −3.5 and a small ε₂.", "From 2.59 eV to 3.50 eV, ε₁ is negative for one polarisation and positive for another, and that is the widest of several such stretches. But to count as hyperbolic it has to be larger in size than ε₂ in both, and no such range is 0.05 eV wide. Within that stretch it comes nearest at 3.09 eV, where ε is −3.1 + 11i across c and 3.1 + 11i along c."]}, "run_times": {"this_property": ["r²SCAN single point with independent-particle optics (10 atoms, 294 k-points, 147-point k-mesh for the optics, 154 bands, k·p interpolation between the k-points): 1.8 min on 4 vCPUs (AMD EPYC)."]}}